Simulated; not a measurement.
{"formula": "La4Ir3", "space_group": "I-43d", "property": "electric field gradients and quadrupole couplings", "method": {"name": "r²SCAN", "program": "dft", "known_error": "These runs use's own PAW data, which differ from the ground state's."}, "notes": ["The gradients are for atoms at rest. Vzz is the tensor's principal value of largest size. A coupling is the size of eQVzz/h, for the isotope's tabulated quadrupole moment Q (Stone, IAEA, INDC(NDS)-0833, 2021).", "Spin–orbit coupling is left out, which can move the gradients at and beside Ir. In our tests it moved some heavy elements' by next to nothing, and Bi's in Bi₂Se₃ by over half."], "caution": "Some of these results are doubtful; see the notes after them.", "values": {"sites": {"La": {"Vzz_1e21_V_per_m2": -3.74, "asymmetry": 0.0, "isotope": "139La", "quadrupole_coupling_size_MHz": 18.6, "highest_NQR_line_MHz": 3.99}, "Ir": {"Vzz_1e21_V_per_m2": -23.6, "asymmetry": 0.0, "Vzz_axis": "along ⟨100⟩", "isotope": "191Ir", "quadrupole_coupling_size_MHz": 465, "highest_NQR_line_MHz": 233}}}, "structure": {"cell": {"a": 8.986}, "sites": [["La", "16c", 0.0573, 0.0573, 0.0573], ["Ir", "12a", 0.375, 0, 0.25]], "relaxed_in": "r²SCAN", "starting_structure": "a guess, made by putting other elements into another crystal's structure, and relaxing or resizing it with learned potentials"}, "ground_state": {"method": "r²SCAN", "program": "dft", "energy_above_hull_meV_per_atom": 0, "magnetic_order": "none"}, "notes_on_the_results": {"notes": ["Among the atoms of Ir, Vzz lies along 3 different directions.", "By Löwdin's projections in the DFT code, Ir's d orbitals hold 8.19 electrons, and dxy + dx²−y² − (dxz + dyz)/2 − dz² is −0.06, with z along the axis of Vzz. These counts move charge from anions to cations, so they compare only between sites with like neighbours, and to about 0.03 electron. A positive imbalance makes Vzz more positive, but uneven p orbitals, which aren't counted, often outweigh it.", "The gradient at Ir is less sure than the known error says.", "At La, a coarser mesh of k-points may change the gradient by up to a quarter, or by 0.04 × 10²¹ V/m² where it is small."]}, "run_times": {"this_property": ["r²SCAN single point with electric field gradients (14 atoms, 8×8×8 k-mesh): 2.1 min on 4 vCPUs (Intel Xeon).", "r²SCAN single point with electric field gradients on a coarser k-mesh as a check (14 atoms, 7×7×7 k-mesh): 51 s on 4 vCPUs (Intel Xeon).", "r²SCAN single point (14 atoms, 7×7×7 k-mesh): 42 s on 4 vCPUs (AMD EPYC).", "Together these used 15 vCPU-minutes."]}}